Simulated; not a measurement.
{"formula": "CePaV2O8", "space_group": "C2", "property": "band gap", "method": {"name": "HSE06, without phonons or spin–orbit coupling, but for the values that name the coupling", "program": "our DFT code", "known_error": "In our tests on seven magnetic oxides of Ti or V, HSE06's gap was 0.9 to 2.2 eV wider than the measured one."}, "notes": ["The least direct gap is taken within one spin.", "HSE06's band edges were sought on its k-mesh, at points where the ground state's bands lie at or near their edges, and where its own levels pointed to a narrower gap. So a place that symmetry doesn't fix is usually taken from those bands, and is only rough.", "HSE06 can hold up moments and open a false gap in a compound that is really a metal, as many with one d electron or a mixed valence are.", "That is with the moments along c, and is only an estimate, since a magnet's band edges may be other states in the two methods.", "Coordinates of k are in the reciprocal axes of the conventional cell.", "The remaining notes are on the crystal's structure and ground state.", "Few compounds of Pa have been made, so a missing competing phase is likelier than usual.", "r²SCAN+U can choose the wrong magnetic order, or give one to a crystal that really has none.", "With a U, an order of the d orbitals can distort a crystal far more than it really does."], "structure": {"cell": {"a": 6.769, "b": 10.939, "c": 4.996, "beta": 129.67}, "sites": [["Ce", "2a", 0, 0, 0], ["Pa", "2b", 0, 0.2681, 0.5], ["V", "2a", 0, 0.5404, 0], ["V", "2b", 0, 0.7202, 0.5], ["O", "4c", 0.1447, 0.4268, 0.8972], ["O", "4c", 0.1626, 0.8382, 0.4006], ["O", "4c", 0.2303, 0.6002, 0.4513], ["O", "4c", 0.2432, 0.1666, 0.0168]], "relaxed_in": "r²SCAN+U (U = 1 eV on Ce and 1 eV on V)", "starting_structure": "a calculated one from the Alexandria database"}, "values": {"band_gap_eV": 1.47, "gap_type": "indirect", "valence_top_at": "zone-boundary point k = (0, 0, 0.5)", "conduction_bottom_at": "near k = (0.06, 1, −0.34)", "least_direct_gap_eV": 1.52, "least_direct_gap_at": "near k = (0.73, 0.07, −0.52)", "band_gap_with_spin_orbit_eV": 1.42, "sizes_of_the_largest_moments_within_atomic_spheres_μB": {"V": 1.48}}, "ground_state": {"method": "r²SCAN+U", "program": "our DFT code", "energy_above_hull_meV_per_atom": 69, "band_gap_eV": 0.36, "band_gap_with_spin_orbit_eV": 0.31, "magnetic_order": "ferromagnetic"}, "repeats": [{"of": "a hybrid functional", "report": ["VASP repeated HSE06 on the ground state's structure, at the same band edges, and found a gap of 1.44 eV. It ran on a coarse k-mesh. Its gap is corrected by the change in our DFT code's from that mesh to a finer one, which is under 0.01 eV and is included in that figure.", "Moments in HSE06: Ce 0.07 (0.20 before), V1 0.78 (0.79 before), V2 1.48 (1.41 before) μB, with a net moment of 3.00 μB per formula unit."], "run_times": {"this_calculation": ["Our DFT code, HSE06 single point with band energies (12 atoms, 3×3×3 k-mesh, bands at 3 k-points, spin-polarised): 2.1 min on 16 vCPUs (Intel Xeon)."]}}], "notes_on_the_results": {"notes": ["Both edges belong to the majority spin.", "The gap with spin–orbit coupling is HSE06's, less the 0.05 eV that the coupling takes from the gap in r²SCAN+U on this structure.", "The coupling changes the ground state's gap by at most a third, and on average narrows its direct gaps by under a third of the least one, so the bands are taken not to be inverted by it.", "The remaining notes are on the crystal's structure and ground state.", "The crystal's relaxation began in space group I-4 with 12 atoms in the primitive cell, and didn't keep that symmetry."]}, "run_times": {"this_property": ["Our DFT code, HSE06 single point with band energies (12 atoms, 54 k-points, bands at 8 k-points, spin-polarised): 5.2 min on 16 vCPUs (Intel Xeon)."]}}